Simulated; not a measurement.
{"formula": "MgHfNi2Bi2", "space_group": "I-42d", "property": "band gap", "method": {"name": "HSE06, without phonons or spin–orbit coupling, but for the values that name the coupling", "program": "dft", "known_error": "In our tests on eight compounds of Cr, Fe, Co or Ni without moments, HSE06's gap was always wider than the measured one, by 0.5 to 2.3 eV, about as much as it lay above plain r²SCAN's."}, "notes": ["HSE06's band edges were sought on its k-mesh, at points where the ground state's bands lie at or near their edges, and where its own levels pointed to a narrower gap. So a place that symmetry doesn't fix is usually taken from those bands, and is only rough.", "The change that spin–orbit coupling makes to the gap is from HSE06 made self-consistent with it.", "Coordinates of k are in the reciprocal axes of the conventional cell.", "The remaining notes are on the crystal's structure and ground state.", "The ground state's two gaps alone don't show whether spin–orbit coupling has inverted the bands."], "caution": "Some of these results are doubtful; see the notes after them.", "structure": {"cell": {"a": 6.198, "c": 12.408}, "sites": [["Mg", "4a", 0, 0, 0], ["Hf", "4b", 0, 0, 0.5], ["Ni", "8d", 0.2671, 0.25, 0.125], ["Bi", "8c", 0, 0, 0.2448]], "relaxed_in": "r²SCAN", "starting_structure": "a calculated one from the Open Quantum Materials Database"}, "values": {"band_gap_eV": 0.22, "gap_type": "indirect", "valence_top_at": "Γ", "conduction_bottom_at": "near k = (0, 0, 0.67)", "least_direct_gap_eV": 0.28, "least_direct_gap_at": "Γ", "band_gap_with_spin_orbit_eV": 0.24, "least_direct_gap_with_spin_orbit_eV": 0.29}, "ground_state": {"method": "r²SCAN", "program": "dft", "energy_above_hull_meV_per_atom": 0, "band_gap_eV": 0.19, "band_gap_with_spin_orbit_eV": 0.21, "magnetic_order": "none"}, "notes_on_the_results": {"notes": ["In so narrow a gap the coupling may have inverted the bands, which this calculation doesn't check."]}, "run_times": {"this_property": ["HSE06 single point with band energies, 3 runs (12 atoms, 75 k-points): from 59 s (bands at 1 k-point) to 76 s (bands at 3 k-points) on 16 vCPUs (AMD EPYC), summing to 3.5 min.", "HSE06+SOC single point with band energies, 4 runs (12 atoms, 75 k-points): from 7.0 min (bands at 2 k-points) to 9.4 min (bands at 15 k-points) on 32 vCPUs (AMD EPYC), summing to 33 min.", "Together these used 19 vCPU-hours."]}}